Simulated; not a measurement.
{"material": "amorphous Si₇₉Sr₁₄Ba₇ oxynitride with 15% N", "family": "silicate glasses and oxynitrides", "design": {"base": "Si", "second": "Sr", "second_percent": 14, "third": "Ba", "third_percent": 7, "fourth": null, "fourth_percent": 0, "nitrogen": 15}, "nominal_atomic_percent": {"Ba": 2.63, "N": 9.37, "O": 53.11, "Si": 29.64, "Sr": 5.25}, "method": "One cell of this glass, which learned potentials quenched from the melt and DFT then relaxed. One cell's values scatter about the glass's. Springs kept the hot anions from pairing. So fast a quench leaves more disorder than a real glass has, and the composition may really crystallise or unmix. VASP then calculated the cells in r²SCAN+rVV10 at one k-point, without spin. A cell counts as relaxed if no force is over 0.15 eV/Å. A learned potential proposes how the ions follow a strain or a field, and directions in which it slides are pinned. That can leave one cell's modulus a fifth too high. The moduli are Voigt's averages, an upper bound. Neighbours are counted within 1.32 times the cation's usual distance to its three nearest anions, and their means are over the cations. The mean bond length averages each kind of bond's median. The formation energy is from the elements' crystals and molecules, whose runs had their own cutoff and k-meshes, with no correction. The electrons' responses are plain r²SCAN's. The spectrum is of independent electrons on a finer mesh, with the empty bands raised by HSE06's shift. Tauc's line is fitted where α is 30,000 to 200,000 per cm, and no gap is given where it ends well below the cells' lowest transitions. The index is at 633 nm, from ε∞ in a finite field, with that spectrum's dispersion.", "check_against_measurements": {"summary": "Against measurements on dense films and bulk glasses of oxides and oxynitrides, this method's mean error, and its root-mean-square error in a change, were: density 1% low and 5% (45 cases); Young's modulus 18% low and 21% (29 cases); index 1% high and 3% (34 cases); dielectric constant κ 3% low and 37% (76 cases); Tauc gap 13% low and 23% (31 cases, and 1 with no value). Over amorphous materials of all sorts, they were 1% high and 2% for 50 bond lengths, and 1% high and 13% for 53 coordination numbers. No formation energy or thermal conductivity was compared.", "properties": {"density": {"bar": "met", "least_change_taken_as_resolved": "12%"}, "Young's modulus": {"bar": "missed, with an error in a change of 21% (23% among films), against a bar of 11% and 64% for predicting no change", "least_change_taken_as_resolved": "26%"}, "refractive index": {"bar": "missed, with an error in a change of 4.1% among films, against a bar of 3.5% and 19% for predicting no change", "least_change_taken_as_resolved": "7%"}, "dielectric constant κ": {"bar": "missed, with an error in a change of 37% (45% among films), against a bar of 15% and 90% for predicting no change", "least_change_taken_as_resolved": "57%"}, "Tauc gap": {"bar": "missed, with an error in a change of 23%, against a bar of 9% and 39% for predicting no change", "least_change_taken_as_resolved": "26%"}, "mean bond length": {"bar": "missed, with an error in a change of 2.7% among films, against a bar of 2% and 22% for predicting no change", "least_change_taken_as_resolved": "4%"}, "mean coordination number": {"bar": "missed, with an error in a change of 13% (15% among films), against a bar of 10% and 69% for predicting no change", "least_change_taken_as_resolved": "17%"}}}, "atoms_in_the_cell": {"Ba": 3, "N": 10, "O": 55, "Si": 31, "Sr": 5}, "density_g_per_cm3": 3.077, "youngs_modulus_gpa": 86.65, "mean_coordination": 4.564, "mean_bond_length_angstrom": 1.965, "formation_energy_ev_per_atom": -2.751, "bulk_modulus_gpa": 56.12, "shear_modulus_gpa": 34.865, "failures": [], "structure_from_the_learned_potential": {"cubic_cell_side_angstrom": 11.426, "positions_angstrom": {"Ba": [[9.203, 4.645, 3.71], [7.664, 1.495, 1.445], [10.762, 0.64, 4.025]], "N": [[9.336, 5.114, 10.61], [3.394, 6.469, 10.169], [6.726, 0.976, 8.249], [5.376, 7.432, 5.559], [3.778, 0.228, 2.943], [7.533, 7.327, 10.505], [3.001, 9.414, 9.823], [9.445, 1.299, 8.528], [3.633, 0.86, 5.703], [0.313, 9.227, 8.585]], "O": [[3.956, 11.277, 8.182], [7.723, 5.632, 1.318], [8.211, 11.193, 3.603], [0.48, 2.489, 7.953], [4.661, 9.891, 4.571], [1.722, 2.079, 3.749], [2.258, 6.717, 2.189], [3.07, 2.229, 7.864], [9.773, 7.365, 0.524], [8.134, 2.298, 4.02], [1.54, 0.115, 7.567], [3.118, 2.563, 1.642], [3.864, 8.594, 0.713], [7.078, 8.95, 4.189], [8.471, 0.616, 5.979], [1.351, 4.761, 3.719], [1.731, 7.339, 4.654], [6.164, 6.001, 3.283], [5.718, 9.88, 9.124], [10.579, 10.927, 6.737], [1.268, 9.529, 6.021], [7.743, 0.132, 10.611], [5.82, 5.282, 9.723], [9.106, 8.974, 2.532], [6.95, 10.053, 1.624], [5.681, 3.801, 1.763], [3.944, 8.664, 7.45], [1.384, 0.326, 1.836], [10.433, 6.687, 8.795], [1.558, 6.969, 8.224], [6.028, 7.378, 8.2], [5.258, 1.617, 0.378], [11.004, 3.094, 4.721], [10.207, 11.422, 1.325], [6.266, 9.974, 6.575], [1.365, 8.035, 10.941], [11.123, 7.522, 6.449], [9.509, 3.359, 1.254], [9.933, 4.076, 8.141], [3.873, 6.031, 7.467], [0.269, 9.302, 1.827], [2.113, 4.492, 8.613], [11.034, 9.007, 4.228], [5.828, 4.69, 5.557], [3.736, 5.734, 4.218], [8.325, 10.289, 8.041], [4.034, 3.98, 11.14], [10.782, 6.815, 2.892], [8.102, 2.681, 10.39], [1.871, 3.647, 6.024], [5.168, 6.116, 0.756], [7.982, 5.742, 8.293], [10.716, 2.856, 10.31], [0.625, 10.58, 10.95], [6.021, 0.809, 4.684]], "Si": [[8.55, 6.424, 0.061], [1.132, 3.39, 4.576], [7.897, 1.271, 9.48], [0.565, 8.251, 5.286], [4.63, 5.443, 10.809], [9.422, 5.402, 8.923], [6.171, 5.386, 1.787], [3.067, 8.015, 10.903], [6.866, 6.485, 9.246], [2.586, 1.309, 2.551], [0.221, 10.83, 1.105], [7.753, 9.747, 2.954], [9.174, 0.102, 7.355], [10.596, 8.382, 2.742], [0.567, 10.324, 7.261], [10.497, 2.635, 8.704], [4.824, 7.318, 7.157], [4.526, 2.922, 0.867], [7.632, 0.928, 4.625], [6.692, 10.716, 8.01], [2.74, 5.979, 8.627], [4.456, 0.144, 4.474], [3.026, 0.711, 7.19], [9.405, 3.483, 11.101], [1.844, 3.257, 7.597], [4.136, 9.758, 8.617], [2.274, 6.101, 3.644], [0.09, 7.573, 8.03], [1.27, 9.422, 10.016], [5.297, 5.891, 4.688], [5.878, 9.054, 5.271]], "Sr": [[8.789, 9.499, 11.154], [5.213, 10.696, 0.137], [2.924, 9.111, 2.809], [0.365, 6.05, 0.79], [5.425, 2.678, 6.684]]}}, "structure_relaxed_by_dft": {"cubic_cell_side_angstrom": 11.393, "positions_angstrom": {"Ba": [[9.134, 4.66, 3.699], [7.64, 1.479, 1.448], [10.721, 0.669, 4.007]], "N": [[9.321, 5.098, 10.589], [3.386, 6.455, 10.135], [6.707, 0.952, 8.231], [5.354, 7.398, 5.538], [3.754, 0.236, 2.934], [7.535, 7.31, 10.466], [2.984, 9.39, 9.786], [9.415, 1.281, 8.518], [3.593, 0.86, 5.692], [0.285, 9.2, 8.561]], "O": [[3.99, 11.254, 8.163], [7.705, 5.612, 1.309], [8.177, 11.159, 3.595], [0.482, 2.448, 7.929], [4.638, 9.86, 4.55], [1.705, 2.09, 3.741], [2.259, 6.706, 2.159], [3.071, 2.229, 7.859], [9.756, 7.346, 0.555], [8.096, 2.299, 3.999], [1.56, 0.091, 7.625], [3.098, 2.569, 1.632], [3.853, 8.581, 0.711], [7.052, 8.906, 4.167], [8.448, 0.628, 5.963], [1.345, 4.757, 3.703], [1.761, 7.326, 4.636], [6.17, 5.985, 3.278], [5.713, 9.82, 9.099], [10.565, 10.916, 6.703], [1.292, 9.511, 6.015], [7.705, 0.127, 10.592], [5.821, 5.262, 9.7], [9.088, 8.945, 2.535], [6.93, 10.011, 1.608], [5.654, 3.796, 1.766], [3.922, 8.639, 7.416], [1.356, 0.348, 1.833], [10.406, 6.667, 8.767], [1.557, 6.96, 8.184], [6.0, 7.355, 8.176], [5.24, 1.61, 0.374], [10.951, 3.105, 4.715], [10.144, 11.391, 1.301], [6.249, 9.935, 6.55], [1.348, 8.014, 10.91], [11.097, 7.51, 6.411], [9.48, 3.348, 1.277], [9.923, 4.051, 8.132], [3.854, 5.991, 7.439], [0.263, 9.282, 1.784], [2.073, 4.48, 8.607], [11.05, 9.007, 4.187], [5.826, 4.664, 5.548], [3.741, 5.693, 4.18], [8.315, 10.239, 8.012], [4.027, 3.969, 11.094], [10.781, 6.792, 2.902], [8.078, 2.674, 10.367], [1.855, 3.649, 6.016], [5.151, 6.116, 0.757], [7.969, 5.718, 8.257], [10.692, 2.829, 10.304], [0.63, 10.578, 10.906], [5.989, 0.8, 4.686]], "Si": [[8.535, 6.409, 0.066], [1.114, 3.397, 4.569], [7.864, 1.267, 9.459], [0.59, 8.242, 5.26], [4.624, 5.435, 10.776], [9.406, 5.378, 8.904], [6.155, 5.377, 1.781], [3.05, 7.995, 10.874], [6.857, 6.471, 9.213], [2.562, 1.32, 2.545], [0.205, 10.82, 1.087], [7.733, 9.712, 2.942], [9.154, 0.098, 7.331], [10.58, 8.357, 2.712], [0.572, 10.299, 7.25], [10.475, 2.604, 8.698], [4.797, 7.285, 7.131], [4.508, 2.918, 0.863], [7.598, 0.929, 4.615], [6.679, 10.664, 7.986], [2.723, 5.96, 8.604], [4.425, 0.144, 4.466], [3.023, 0.705, 7.193], [9.385, 3.468, 11.088], [1.834, 3.244, 7.586], [4.13, 9.727, 8.59], [2.28, 6.086, 3.617], [0.084, 7.556, 7.997], [1.258, 9.404, 9.98], [5.292, 5.862, 4.675], [5.852, 9.018, 5.249]], "Sr": [[8.775, 9.48, 11.118], [5.2, 10.661, 0.113], [2.89, 9.101, 2.789], [0.359, 6.01, 0.794], [5.424, 2.657, 6.698]]}}, "run_times": ["melt and quench on the learned potential PET-MAD-S 1.6 (with VASP's single points, to correct its pressure), 6 runs (96 to 104 atoms): 5,209 to 8,761 s each on 4 vCPUs (AMD EPYC, Intel Xeon).", "r²SCAN+rVV10 relaxation in VASP, 6 runs (96 to 104 atoms): 318 to 802 s each on 16 vCPUs (AMD EPYC, Intel Xeon).", "r²SCAN response to a field in VASP, 4 runs (96 to 104 atoms): 1,364 to 3,123 s each on 16 vCPUs (AMD EPYC, Intel Xeon).", "r²SCAN+rVV10 force constants in VASP, 4 runs (96 to 104 atoms): 475 to 1,116 s each on 16 vCPUs (AMD EPYC, Intel Xeon).", "r²SCAN+rVV10 elastic constants in VASP, 6 runs (96 to 104 atoms): 668 to 1,673 s each on 16 vCPUs (AMD EPYC, Intel Xeon).", "HSE06 levels in VASP, 4 runs (96 to 104 atoms): 243 to 401 s each on 16 vCPUs (AMD EPYC, Intel Xeon).", "r²SCAN optical spectrum in VASP, 4 runs (96 to 104 atoms): 637 to 969 s each on 16 vCPUs (AMD EPYC, Intel Xeon)."]}